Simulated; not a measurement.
{"formula": "KLi2SnF8", "space_group": "P-1", "property": "effective masses", "method": {"name": "r²SCAN without spin–orbit coupling or phonons, as the bare bands' conductivity masses, averaged over each edge's carriers at 300 K", "program": "The DFT code and BoltzTraP2 26.3.1"}, "notes": ["A carrier's mass is the harmonic mean over directions.", "The distance to the next band is the least at one k-point, among the states within 0.1 eV of the edge.", "A density-of-states mass is that of one band with both spins which would hold as many carriers.", "The moments are held in their order, which a real crystal may have lost at 300 K. Another order, even of nearly the same energy, can halve or double a heavy mass.", "Values are capped at 50 mₑ. A heavier mass is only rough, and the interpolation's noise can make it far too light.", "Coordinates of k are in the reciprocal axes of the conventional cell.", "The remaining notes are on the crystal's structure and ground state.", "Where the moments lie on non-metals, the gap in r²SCAN can be far narrower than a hybrid functional's.", "r²SCAN can choose the wrong magnetic order, or give one to a crystal that really has none."], "caution": "Some of these results are doubtful; see the notes after them.", "values": {"electron_mass_mₑ": 8.0, "electron_masses_by_direction_mₑ": {"at 21° from a": 3.4, "at 21° from the normal to the ac plane": 13, "normal to the ab plane": "over 50"}, "electron_density_of_states_mass_mₑ": 5.6, "effective_density_of_conduction_states_at_300_K_per_cm3": 3.3e+20, "conduction_bottom_at": "zone-boundary point k = (0.5, 0, 0)", "distance_to_the_next_conduction_band_of_its_spin_eV": 3.97, "distance_to_the_conduction_bottom_of_the_other_spin_eV": 3.56, "hole_mass_mₑ": 27, "hole_masses_by_direction_mₑ": {"at 14° from a": 12, "at 23° from b": 50, "at 18° from the normal to the ab plane": "over 50"}, "hole_density_of_states_mass_mₑ": 13, "effective_density_of_valence_states_at_300_K_per_cm3": 1.1e+21, "valence_top_at": "zone-boundary point k = (0.5, 0, −0.5)", "distance_to_the_next_valence_band_of_its_spin_eV": 0.22, "distance_to_the_valence_top_of_the_other_spin_eV": 0.35}, "structure": {"cell": {"a": 4.688, "b": 4.688, "c": 7.558, "alpha": 92.34, "beta": 92.19, "gamma": 91.71}, "sites": [["K", "1a", 0, 0, 0], ["Li", "2i", 0.4765, 0.5065, 0.304], ["Sn", "1b", 0, 0, 0.5], ["F", "2i", 0.2169, 0.177, 0.3137], ["F", "2i", 0.2227, 0.2022, 0.6963], ["F", "2i", 0.2777, 0.6891, 0.5035], ["F", "2i", 0.33, 0.5513, 0.0625]], "relaxed_in": "r²SCAN", "starting_structure": "a calculated one from the Alexandria database"}, "ground_state": {"method": "r²SCAN", "program": "dft", "energy_above_hull_meV_per_atom": 50, "magnetic_order": "ferromagnetic", "kind_of_order_is_decided_in_this_method": false}, "notes_on_the_results": {"notes": ["Electrons, whose edge lies at the zone-boundary point k = (0.5, 0, 0): 3.41 mₑ at 21° from a, 12.9 at 21° from the normal to the ac plane and 320 normal to the ab plane, with a harmonic mean of 8.03. Their density-of-states mass, that of one band with both spins which would hold as many carriers as all their valleys do, is 5.60 mₑ. At the edge's own wavevector, the next band of its spin lies 4.47 eV higher. Among the states within 0.1 eV of the edge, that vertical distance falls to about 3.97 eV. The other spin's edge lies about 3.56 eV higher.", "The valence band comes within 0.02 eV of its top at the zone-boundary point k = (0.5, 0, 0) too.", "Holes, whose edge lies at the zone-boundary point k = (0.5, 0, −0.5): 11.7 mₑ at 14° from a, 49.7 at 23° from b and 130 at 18° from the normal to the ab plane, with a harmonic mean of 26.5. Their band comes within 0.02 eV of that edge at the zone-boundary point k = (0.5, 0, 0), where the gap counts as direct. Their density-of-states mass, that of one band with both spins which would hold as many carriers as all their valleys do, is 12.7 mₑ. At the edge's own wavevector, the next band of its spin lies 0.22 eV lower. Among the states within 0.1 eV of the edge, that vertical distance is no smaller. The other spin's edge lies about 0.35 eV lower.", "HSE06 puts the valence top at zone-boundary point k = (0.5, −0.5, 0), so the holes' masses may differ from these.", "The gap of these bands, 2.39 eV, is well under HSE06's, 4.30, so their edges may be other states than the real ones, or have other shapes.", "The remaining notes are on the crystal's structure and ground state.", "The magnetic order is undecided, since the lowest states are too close to rank with confidence.", "The gap depends on the order: in r²SCAN and on the same k-points, another state, with opposed spins and no net moment, has a gap that is 0.05 eV wider."], "on_the_method": {"known_error": "We have no test on magnets or on bands as narrow as its electrons' and holes', whose masses depend strongly on the functional, and whose real carriers often hop as small polarons."}}, "run_times": {"this_property": ["r²SCAN single point with band energies, 4 runs (12 atoms, 224 k-points, spin-polarised): from 8 s (bands at 163 k-points) to 39 s (bands at 320 k-points) on 16 vCPUs, summing to 1.7 min.", "BoltzTraP2, band interpolation and Boltzmann transport (12 atoms, 5 bands, 392 irreducible k-points): 5 s on 4 vCPUs (AMD EPYC).", "Together these used 28 vCPU-minutes."]}}